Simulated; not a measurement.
{"formula": "Sc5HfZr2", "space_group": "Pbam", "property": "plasma frequency and Fermi velocity", "method": {"name": "r²SCAN", "program": "The DFT code and BoltzTraP2 26.3.1", "known_error": "In our tests on 28 metals, its plasma frequencies missed the measured ones by 13% in the median and were mostly too high, most of all in the magnets Fe and FeSn, at 1.7 and 2.6 times the measured."}, "notes": ["BoltzTraP2 interpolated the bands from 1690 irreducible k-points. The sums over the Fermi surface are at 300 K, without spin–orbit coupling. The plasma frequency is Drude's, unscreened. All electrons are taken to have one mean free path λ, which isn't calculated. Correlations that make electrons heavier are left out."], "values": {"plasma_frequency_eV": 2.08, "rms_fermi_velocity_1e5_m_per_s": 1.71, "resistivity_times_mean_free_path_1e-16_ohm_m2": 21.4, "lowest_plasma_frequency_eV": 1.87, "highest_plasma_frequency_eV": 2.23, "resistivity_times_mean_free_path_along_best_axis_1e-16_ohm_m2": 19.0, "resistivity_times_mean_free_path_along_worst_axis_1e-16_ohm_m2": 25.6}, "structure": {"cell": {"a": 6.476, "b": 12.963, "c": 4.548}, "sites": [["Sc", "2a", 0, 0, 0], ["Sc", "4g", 0.003, 0.2538, 0], ["Sc", "4h", 0.2476, 0.3779, 0.5], ["Hf", "2c", 0, 0.5, 0], ["Zr", "4h", 0.238, 0.619, 0.5]], "relaxed_in": "r²SCAN", "starting_structure": "a calculated one from the Alexandria database"}, "ground_state": {"method": "r²SCAN", "program": "dft", "energy_above_hull_meV_per_atom": 85, "magnetic_order": "none"}, "notes_on_the_results": {"notes": ["The plasma frequency is 2.23 eV along b, 2.12 along a and 1.87 along c, with a root mean square of 2.08. On their own k-mesh, these sums have 1.35 states per eV and atom at the Fermi level.", "The resistivity times λ is 19.0 × 10⁻¹⁶ Ω m² along b, 20.6 along a and 25.6 along c, with a harmonic mean of 21.4."]}, "run_times": {"this_property": ["r²SCAN single point with band energies, 10 runs (16 atoms, 150 k-points): from 11 s (bands at 42 k-points) to 2.0 min (bands at 845 k-points) on 16 vCPUs, summing to 9.5 min.", "BoltzTraP2, band interpolation and Boltzmann transport, 5 runs (16 atoms, 20 bands): from 6 s (42 irreducible k-points) to 30 s (1,690 irreducible k-points) on 4 vCPUs (AMD EPYC), summing to 58 s.", "Together these used 2.6 vCPU-hours."]}}